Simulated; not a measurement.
{"formula": "Ta2FePtSn2", "space_group": "I-42d", "property": "dielectric response", "method": {"name": "r²SCAN perturbation theory, at 0 K", "program": "dft"}, "notes": ["In our tests on crystals that have gaps under 1.5 eV and no Pb or Bi, the electronic permittivity was up to 40% off.", "The indices and the reflectance, at normal incidence, hold well below the gap and above the vibrations, and the polarisability is by Clausius and Mossotti's relation. A single permittivity is a mean over directions, and the single index and the reflectance follow from the mean electronic permittivity. The principal indices are listed lowest first, and the birefringence is their spread.", "Tensors have x along a and y in the plane of a and b, and a Born tensor is that of the atom at its site's listed position, with a row for each direction of the field.", "The listed frequencies are harmonic, at Γ and transverse, with each degenerate set given once. Stability away from Γ wasn't calculated.", "The static permittivity is for a cell that keeps its shape, so it leaves out any part from a piezoelectric strain.", "The values leave out spin–orbit coupling.", "The remaining notes are on the crystal's structure and ground state.", "r²SCAN puts the magnetic metals Cr, Fe and Co too low in energy beside many of their compounds, so one that has been made can seem unstable, most of all where that element is among its competing phases.", "In an intermetallic compound, boride, carbide or silicide of a transition metal, the gap in r²SCAN can be too wide as well as too narrow."], "caution": "Some of these results are doubtful; see the notes after them.", "values": {"static_permittivity": 31.0, "electronic_permittivity": 19.4, "ionic_permittivity": 11.6, "refractive_index": 4.4, "principal_refractive_indices": [4.38, 4.412, 4.412], "birefringence": 0.032, "reflectance_below_the_gap": 0.397, "electronic_polarisability_Å3_per_formula_unit": 23.1, "static_permittivity_tensor": [[30.5, 0, 0], [0, 30.5, 0], [0, 0, 31.8]], "electronic_permittivity_tensor": [[19.5, 0, 0], [0, 19.5, 0], [0, 0, 19.2]], "born_charges_e": [{"site": "Ta", "mean": 4.18, "tensor": [[4.09, 0, 0], [0, 4.24, 1.05], [0, 0.86, 4.2]]}, {"site": "Fe", "mean": -7.21, "tensor": [[-7.21, 0.33, 0], [-0.33, -7.21, 0], [0, 0, -7.21]]}, {"site": "Pt", "mean": -4.92, "tensor": [[-4.87, -0.21, 0], [0.21, -4.87, 0], [0, 0, -5.01]]}, {"site": "Sn", "mean": 1.89, "tensor": [[1.92, 0, 0], [0, 1.83, 0.03], [0, 0.13, 1.91]]}], "infrared_active_frequencies_cm-1": [98, 99, 125, 131, 139, 149, 168, 171, 190, 207, 209, 253, 257, 280], "permittivity_that_each_adds": [0.13, 0.47, 0.35, 0.75, 1.61, 0.01, 0.7, 0.3, 0.24, 0.2, 0.29, 2.4, 1.56, 2.6], "other_optical_frequencies_cm-1": [97, 103, 108, 109, 135, 198, 211, 215, 215, 288], "highest_polar_longitudinal_frequency_cm-1": 318}, "structure": {"cell": {"a": 6.107, "c": 12.094}, "sites": [["Ta", "8d", 0.2348, 0.25, 0.125], ["Fe", "4a", 0, 0, 0], ["Pt", "4b", 0, 0, 0.5], ["Sn", "8d", 0.7638, 0.25, 0.125]], "relaxed_in": "r²SCAN", "starting_structure": "a calculated one from the Open Quantum Materials Database"}, "ground_state": {"method": "r²SCAN", "program": "dft", "energy_above_hull_meV_per_atom": 9, "magnetic_order": "none"}, "notes_on_the_results": {"notes": ["The k-mesh may be coarse for the vibrations. It wasn't refined further, since a small error in their forces would change the static permittivity by under 4%.", "The least direct gap is only 1.13 eV in r²SCAN, whose gaps are usually too narrow, so the electronic permittivity and the figures that grow with it may be too large. In our tests r²SCAN's ε∞ was 7% above measurement in GaAs, but 29% in Cu₂O, whose band edge has d states.", "Of the 11.6 that the ions add to the mean permittivity, 2.60 comes from the vibration at 280 cm⁻¹ (kinetic energy 88% Fe), 2.40 from that at 253 cm⁻¹ (82% Fe and 16% Sn) and 1.61 from that at 139 cm⁻¹ (81% Ta and 14% Pt). The lowest vibration that adds 0.1 or more is at 98 cm⁻¹ (39% Sn, 38% Ta and 20% Pt), and adds 0.13. The polar vibrations' mean frequency, weighted by what each adds and taken over inverse squares, is 180 cm⁻¹.", "The lowest optical vibration's kinetic energy is 63% Ta and 37% Sn, and the highest one's 94% Fe.", "The remaining notes are on the crystal's structure and ground state.", "The crystal lies 9 meV per atom above another structure of this formula, one from our own calculations in space group R3m."], "on_the_method": {"known_error": "In our tests against measurements, in r²SCAN, electronic permittivities over 5, in transition metals' compounds, were typically 16% too high (12 crystals), and static ones from 20 to 40 were 16% off (20, mostly measured at room temperature)."}}, "run_times": {"this_property": ["r²SCAN DFPT Γ-point phonons, permittivity and Born charges with their ground state (12 atoms, 5×5×5 k-mesh, further k-points of its own for the field's response): 99 s on 16 vCPUs (AMD EPYC)."]}}